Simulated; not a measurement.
{"material": "Ca₃Au on Ge(001)", "family": "metallic compounds on silicon and germanium", "design": {"semiconductor": "Ge", "face": "(001)", "contact": "Ca3Au"}, "name": "Ca₃Au on Ge(001)", "semiconductor": "Ge", "semiconductor_face": "(001)", "contact": "Ca3Au", "contact_structure": "relaxed from COD 1510066", "contact_space_group": "Pnma", "spin": "none, so any magnetic order is left out", "terminating_element": null, "segregated_element": null, "method": "Periodic cells of alternating semiconductor and contact, each with two interfaces and its own orientation of the contact, which takes the strain. The learned potential PET-MAD chose each cell's endings and arrangement. Our DFT code then relaxed all but the semiconductor's middle in r²SCAN (PAW, 480 eV). A barrier joins r²SCAN's Fermi level to the bulk's HSE06 band edges through the electrostatic potential in that middle, with spin–orbit coupling in the valence edge. It and the interface energy are means of the cell's two interfaces. The interface energy is against the bulk semiconductor and the strained contact, whose strain energy is the learned potential's, at the chemical potentials given, which are in the middle of any range that is left free, and against the pure element for any added atoms. That with no reservoir has each cell at the potentials that favour it least, of those that the two crystals allow. A relaxation has settled once its forces are under 0.12 eV/Å and the next step promises under 0.03 eV, or once they are under 0.35 eV/Å and two steps have gained under 0.03 eV.", "check_against_measurements": {"summary": "This method failed its comparison with measurements on such contacts. Against published barriers of 12 compound contacts on Si and Ge, half of them sputtered nitrides and most with one reading, it was 0.30 eV off (root mean square). The difference between two contacts was 0.36 eV off, which is worse than the 0.26 eV of predicting none, and had the right sign in only 7 of 18 pairs that differ by 0.2 eV or more. Three of the nitrides, including the worst miss, had an amorphous layer at the interface, which the calculation lacks, but it fails without them too. SiGe and interface energies are unchecked. So these values are this method's, and aren't known to be a real contact's.", "properties": {}}, "known_limit": "In the comparison with measurements, six of the seven contacts on Ge whose electron barriers were calculated under 0.35 eV measure 0.49 to 0.60 eV. So a low calculated electron barrier on Ge, or a high one for holes, is probably not a real contact's.", "notes": ["every interface is clean and at 0 K; the search lets the outer 3 to 4 Å of each crystal mix, which for a reactive metal can take up most or all of the contact, as that may be only 11 Å thick", "the search is short and can miss the lowest arrangement, and the barriers have no image lowering or band bending", "the k-mesh is shifted to leave out the zone's centre, so states at a band's very edge aren't sampled; a negative barrier means that the Fermi level lies in the band, and its size is rough", "VASP supplied the band edges' small steps from the k-mesh to the true extrema, and the spin–orbit shift"], "caution": "Some of these results are doubtful; see the notes after them.", "electron_barrier_eV": 0.1, "hole_barrier_eV": 0.55, "hse06_band_gap_eV": 0.65, "interface_energy_J_per_m2": -0.51, "interface_energy_with_no_reservoir_J_per_m2": -0.34, "values_are": "means over the cells", "cells_without_a_result": 0, "barrier_standard_error_eV": 0.14, "barrier_standard_error_is": "from the 0.14 eV by which such a contact's cells usually scatter", "chemical_potentials_against_the_elements_eV": {"Ge": 0.0, "Ca": -0.33, "Au": -1.0}, "cells": [{"contact_face": "(011)", "contact_strains_percent": [3.2, -0.0], "area_angstrom2": 96.6, "formula": "Au8Ca30Ge96", "electron_barrier_eV": 0.1, "hole_barrier_eV": 0.55, "interface_energy_J_per_m2": -0.51, "depth_of_the_deepest_atom_whose_bonding_differs_from_the_bulks_angstrom": 3.5, "k_mesh": [4, 2, 1], "largest_force_eV_per_angstrom": 0.074, "relaxation_settled": true, "thickest_mixed_layer_angstrom": 4.2, "contact_atoms": 38, "contact_atoms_over_3.6_angstrom_from_the_semiconductors": 14, "structure_from_the_learned_potential": {"lattice_angstrom": [[8.027, 0.0, 0.0], [0.0, 12.04, 0.0], [-1.219, 2.66, 34.84]], "species": ["Ca", "Au", "Ge", "Au", "Ca", "Ca", "Ca", "Ca", "Ca", "Ca", "Ge", "Ge", "Ge", "Ge", "Ge", "Ge", "Ge", "Ge", "Ge", "Ge", "Ge", "Ge", "Ge", "Ge", "Ge", "Ge", "Ge", "Ge", "Ge", "Ge", "Ge", "Ge", "Ge", "Ge", "Ge", "Ge", "Ge", "Ge", "Ge", "Ge", "Ge", "Ge", "Ge", "Ge", "Ge", "Ge", "Ge", "Ge", "Ge", "Ge", "Ge", "Ge", "Ge", "Ge", "Ge", "Ge", "Ge", "Ge", "Ge", "Ge", "Ge", "Ge", "Ge", "Ge", "Ge", "Ge", "Ge", "Ge", "Ge", "Ge", "Ge", "Ge", "Ge", "Ge", "Ge", "Ge", "Ge", "Ge", "Ge", "Ge", "Ge", "Ge", "Ge", "Ge", "Ge", "Ge", "Ge", "Ge", "Ge", "Ge", "Ge", "Ge", "Ge", "Ge", "Ca", "Ge", "Ge", "Ge", "Ge", "Ge", "Ge", "Ca", "Ca", "Ge", "Ge", "Ca", "Ge", "Ca", "Ca", "Ge", "Ge", "Ca", "Ca", "Ca", "Au", "Au", "Ca", "Ca", "Ca", "Ca", "Au", "Au", "Ca", "Ca", "Ca", "Ca", "Ca", "Ca", "Ca", "Ca", "Au", "Au", "Ca", "Ca"], "cartesian_positions_angstrom": [[0.291, 10.408, -14.525], [7.587, 5.812, -14.202], [3.912, 10.291, -13.984], [7.928, 1.461, -14.085], [1.931, 3.905, -13.804], [5.853, 3.631, -13.348], [6.135, 7.819, -12.472], [1.993, 7.681, -12.543], [2.172, 0.232, -12.285], [5.993, 0.096, -12.065], [0.079, 9.97, -11.61], [3.983, 5.39, -11.578], [8.035, 5.318, -11.504], [4.019, 9.659, -11.462], [3.928, 2.601, -11.405], [8.061, 2.621, -11.437], [5.996, 5.855, -10.052], [1.995, 10.009, -10.027], [6.106, 9.981, -10.026], [2.02, 5.861, -10.022], [5.997, 2.21, -9.944], [1.987, 2.174, -9.894], [6.031, 0.035, -8.628], [2.013, 7.969, -8.625], [6.042, 7.95, -8.625], [2.019, 0.024, -8.606], [6.016, 4.067, -8.391], [2.003, 4.06, -8.376], [8.033, 0.01, -7.163], [4.024, 8.012, -7.171], [4.027, 0.007, -7.16], [8.04, 8.003, -7.16], [8.019, 4.033, -7.006], [4.013, 4.028, -7.008], [4.016, 1.982, -5.67], [4.015, 6.057, -5.663], [4.017, 10.029, -5.719], [-0.001, 1.984, -5.672], [0.0, 6.054, -5.655], [-0.001, 10.03, -5.721], [6.02, 10.033, -4.257], [6.02, 2.007, -4.257], [6.02, 6.02, -4.257], [2.007, 10.033, -4.257], [2.007, 2.007, -4.257], [2.007, 6.02, -4.257], [6.02, 12.04, -2.838], [6.02, 4.013, -2.838], [6.02, 8.027, -2.838], [2.007, 12.04, -2.838], [2.007, 4.013, -2.838], [2.007, 8.027, -2.838], [0.0, 8.027, -1.419], [0.0, 0.0, -1.419], [0.0, 4.013, -1.419], [4.013, 8.027, -1.419], [4.013, 0.0, -1.419], [4.013, 4.013, -1.419], [0.0, 10.033, 0.0], [0.0, 2.007, 0.0], [0.0, 6.02, 0.0], [4.013, 10.033, 0.0], [4.013, 2.007, 0.0], [4.013, 6.02, 0.0], [2.007, 6.02, 1.419], [2.007, 10.033, 1.419], [2.007, 2.007, 1.419], [6.02, 6.02, 1.419], [6.02, 10.033, 1.419], [6.02, 2.007, 1.419], [2.007, 8.027, 2.838], [2.007, 12.04, 2.838], [2.007, 4.013, 2.838], [6.02, 8.027, 2.838], [6.02, 12.04, 2.838], [6.02, 4.013, 2.838], [4.013, 4.013, 4.257], [4.013, 8.027, 4.257], [4.013, 0.0, 4.257], [8.027, 4.013, 4.257], [8.027, 8.027, 4.257], [8.027, 0.0, 4.257], [3.982, 6.02, 5.722], [3.992, 10.012, 5.628], [3.948, 2.03, 5.6], [8.082, 6.017, 5.762], [8.096, 10.005, 5.726], [8.081, 2.027, 5.721], [5.905, 2.058, 6.987], [5.937, 9.986, 7.063], [5.99, 6.073, 7.142], [2.067, 5.987, 7.319], [2.172, 9.916, 7.28], [2.149, 2.018, 7.272], [0.07, 11.998, 7.902], [5.293, 0.03, 8.398], [5.688, 3.946, 8.509], [5.718, 8.146, 8.688], [2.828, 11.985, 8.738], [2.021, 3.809, 8.987], [2.138, 8.099, 9.011], [7.95, 5.892, 9.306], [3.989, 5.946, 10.022], [7.814, 8.773, 9.991], [7.542, 3.069, 10.067], [4.247, 2.224, 10.424], [6.784, 0.58, 10.455], [5.154, 10.055, 11.267], [1.277, 11.104, 11.209], [6.25, 7.204, 11.397], [6.808, 4.814, 12.097], [1.659, 3.917, 12.324], [0.71, 7.644, 12.908], [6.848, 1.787, 13.108], [4.522, 3.786, 13.161], [2.816, 9.82, 13.494], [3.163, 0.98, 13.976], [4.482, 7.063, 13.755], [7.166, 4.849, 15.074], [0.341, 10.75, 14.943], [6.881, 8.07, 15.645], [0.795, 2.196, 15.541], [3.169, 4.141, 15.836], [4.563, 10.099, 15.875], [6.145, 1.38, 16.677], [1.606, 7.514, 16.638], [2.121, 0.456, 17.835], [5.73, 6.579, 18.073], [7.206, 9.894, 18.332], [0.554, 3.896, 18.417], [2.879, 5.919, 18.812], [4.832, 11.752, 18.814], [3.373, 9.125, 19.466], [4.217, 3.198, 19.299]]}, "structure_relaxed_in_r2scan": {"lattice_angstrom": [[8.027, 0.0, 0.0], [0.0, 12.04, 0.0], [-1.213, 2.615, 34.892]], "species": ["Ca", "Au", "Ge", "Au", "Ca", "Ca", "Ca", "Ca", "Ca", "Ca", "Ge", "Ge", "Ge", "Ge", "Ge", "Ge", "Ge", "Ge", "Ge", "Ge", "Ge", "Ge", "Ge", "Ge", "Ge", "Ge", "Ge", "Ge", "Ge", "Ge", "Ge", "Ge", "Ge", "Ge", "Ge", "Ge", "Ge", "Ge", "Ge", "Ge", "Ge", "Ge", "Ge", "Ge", "Ge", "Ge", "Ge", "Ge", "Ge", "Ge", "Ge", "Ge", "Ge", "Ge", "Ge", "Ge", "Ge", "Ge", "Ge", "Ge", "Ge", "Ge", "Ge", "Ge", "Ge", "Ge", "Ge", "Ge", "Ge", "Ge", "Ge", "Ge", "Ge", "Ge", "Ge", "Ge", "Ge", "Ge", "Ge", "Ge", "Ge", "Ge", "Ge", "Ge", "Ge", "Ge", "Ge", "Ge", "Ge", "Ge", "Ge", "Ge", "Ge", "Ge", "Ca", "Ge", "Ge", "Ge", "Ge", "Ge", "Ge", "Ca", "Ca", "Ge", "Ge", "Ca", "Ge", "Ca", "Ca", "Ge", "Ge", "Ca", "Ca", "Ca", "Au", "Au", "Ca", "Ca", "Ca", "Ca", "Au", "Au", "Ca", "Ca", "Ca", "Ca", "Ca", "Ca", "Ca", "Ca", "Au", "Au", "Ca", "Ca"], "cartesian_positions_angstrom": [[0.28, 10.428, -14.55], [7.604, 5.821, -14.224], [3.866, 10.188, -13.978], [7.934, 1.469, -14.099], [1.932, 3.914, -13.874], [5.833, 3.652, -13.403], [6.142, 7.79, -12.446], [2.0, 7.686, -12.608], [2.156, 0.258, -12.349], [6.021, 0.112, -12.083], [0.079, 9.964, -11.597], [3.982, 5.38, -11.536], [8.028, 5.33, -11.488], [4.015, 9.704, -11.482], [3.939, 2.617, -11.385], [8.059, 2.654, -11.453], [6.005, 5.859, -10.013], [1.996, 9.999, -10.024], [6.1, 9.978, -10.022], [2.002, 5.866, -10.005], [6.016, 2.21, -9.939], [1.971, 2.158, -9.895], [6.032, 0.034, -8.625], [2.019, 7.97, -8.607], [6.026, 7.957, -8.596], [2.013, 0.013, -8.6], [6.01, 4.056, -8.381], [2.005, 4.049, -8.383], [8.031, 0.015, -7.161], [4.016, 8.012, -7.153], [4.024, -0.002, -7.169], [8.04, 8.006, -7.156], [8.024, 4.034, -7.012], [4.008, 4.018, -7.004], [4.016, 1.972, -5.675], [4.015, 6.051, -5.662], [4.016, 10.031, -5.716], [-0.001, 1.988, -5.674], [-0.001, 6.054, -5.658], [-0.002, 10.033, -5.72], [6.02, 10.033, -4.257], [6.02, 2.007, -4.257], [6.02, 6.02, -4.257], [2.007, 10.033, -4.257], [2.007, 2.007, -4.257], [2.007, 6.02, -4.257], [6.02, 12.04, -2.838], [6.02, 4.013, -2.838], [6.02, 8.027, -2.838], [2.007, 12.04, -2.838], [2.007, 4.013, -2.838], [2.007, 8.027, -2.838], [0.0, 8.027, -1.419], [0.0, 0.0, -1.419], [0.0, 4.013, -1.419], [4.013, 8.027, -1.419], [4.013, 0.0, -1.419], [4.013, 4.013, -1.419], [0.0, 10.033, 0.0], [0.0, 2.007, 0.0], [0.0, 6.02, 0.0], [4.013, 10.033, 0.0], [4.013, 2.007, 0.0], [4.013, 6.02, 0.0], [2.007, 6.02, 1.419], [2.007, 10.033, 1.419], [2.007, 2.007, 1.419], [6.02, 6.02, 1.419], [6.02, 10.033, 1.419], [6.02, 2.007, 1.419], [2.007, 8.027, 2.838], [2.007, 12.04, 2.838], [2.007, 4.013, 2.838], [6.02, 8.027, 2.838], [6.02, 12.04, 2.838], [6.02, 4.013, 2.838], [4.013, 4.013, 4.257], [4.013, 8.027, 4.257], [4.013, 0.0, 4.257], [8.027, 4.013, 4.257], [8.027, 8.027, 4.257], [8.027, 0.0, 4.257], [3.98, 6.02, 5.716], [3.99, 10.016, 5.611], [3.943, 2.024, 5.603], [8.084, 6.017, 5.75], [8.1, 10.015, 5.701], [8.07, 2.021, 5.698], [5.899, 2.053, 6.998], [5.949, 9.942, 7.018], [5.995, 6.049, 7.125], [2.069, 5.985, 7.305], [2.165, 9.894, 7.243], [2.129, 2.039, 7.25], [0.046, 12.013, 7.899], [5.272, -0.018, 8.38], [5.723, 3.926, 8.55], [5.7, 8.142, 8.662], [2.81, 11.982, 8.665], [2.07, 3.839, 8.956], [2.13, 8.1, 9.022], [7.948, 5.871, 9.335], [4.025, 5.963, 10.081], [7.793, 8.732, 9.985], [7.605, 3.012, 10.1], [4.252, 2.216, 10.428], [6.774, 0.567, 10.444], [5.104, 9.996, 11.256], [1.272, 11.124, 11.189], [6.32, 7.166, 11.533], [6.846, 4.811, 12.142], [1.677, 3.898, 12.278], [0.855, 7.658, 12.855], [6.831, 1.85, 13.082], [4.514, 3.781, 13.183], [2.863, 9.869, 13.492], [3.169, 0.977, 13.977], [4.542, 7.094, 13.833], [7.188, 4.885, 15.068], [0.378, 10.788, 14.943], [6.918, 8.156, 15.706], [0.786, 2.147, 15.615], [3.17, 4.125, 15.858], [4.552, 10.11, 15.95], [6.122, 1.412, 16.681], [1.633, 7.542, 16.636], [2.115, 0.436, 17.898], [5.73, 6.615, 18.098], [7.22, 9.895, 18.368], [0.513, 3.875, 18.415], [2.874, 5.912, 18.79], [4.848, 11.766, 18.775], [3.398, 9.145, 19.514], [4.204, 3.183, 19.347]]}}], "notes_on_the_results": {"notes": ["at electron barriers under 0.28 eV the Fermi level is inside r²SCAN's own conduction band, whose electrons may hold the barrier up", "in its cell the two crystals have mixed, so the interface isn't abrupt: the barrier there is that of the mixed layer found, and not of the contact's own crystal and face, and the interface energy includes the heat of that reaction, as far as this thin cell and short search let it go", "the search could add or remove atoms at the chemical potentials given, as if from a reservoir, and the interface energy includes what that gained; had the two crystals been their only source, with pure elements left over, the same cells would give −0.34 J/m², or less if those elements reacted in turn"]}, "run_times": ["structure search with the learned potential PET-MAD (134 atoms): 1,214 s on 16 vCPUs (AMD EPYC).", "r²SCAN relaxation in our DFT code (134 atoms): 208 s on 16 vCPUs (AMD EPYC).", "r²SCAN single point in our DFT code (134 atoms): 699 s on 16 vCPUs (AMD EPYC)."]}